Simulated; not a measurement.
{"formula": "Ag2As2O7", "space_group": "C2/m", "property": "effective masses", "method": {"name": "r²SCAN without spin–orbit coupling or phonons, as the bare bands' conductivity masses, averaged over each edge's carriers at 300 K", "program": "The DFT code and BoltzTraP2 26.3.1", "known_error": "We have no test on magnets or on bands as narrow as its holes', whose masses depend strongly on the functional, and whose real carriers often hop as small polarons."}, "notes": ["A carrier's mass is the harmonic mean over directions.", "The distance to the next band is the least at one k-point, among the states within 0.1 eV of the edge.", "The moments are held in their order, which a real crystal may have lost at 300 K. Another order, even of nearly the same energy, can halve or double a heavy mass.", "The remaining notes are on the crystal's structure and ground state.", "r²SCAN can choose the wrong magnetic order, or give one to a crystal that really has none."], "caution": "Some of these results are doubtful; see the notes after them.", "structure": {"cell": {"a": 7.48, "b": 8.988, "c": 4.812, "beta": 108.02}, "sites": [["Ag", "4g", 0, 0.3059, 0], ["As", "4i", 0.2061, 0, 0.4104], ["O", "2c", 0, 0, 0.5], ["O", "4i", 0.3799, 0, 0.7362], ["O", "8j", 0.2149, 0.1553, 0.2252]], "relaxed_in": "r²SCAN", "starting_structure": "a calculated one from the Alexandria database"}, "values": {"electron_mass_mₑ": 1.3, "electron_masses_by_direction_mₑ": {"along b": 0.52, "at 3° from the normal to the bc plane": 5.2, "at 3° from c": 9.6}, "electron_density_of_states_mass_mₑ": 2.5, "effective_density_of_conduction_states_at_300_K_per_cm3": 1e+20, "distance_to_the_next_conduction_band_of_its_spin_eV": 0.01, "hole_mass_mₑ": 3.0, "hole_masses_by_direction_mₑ": {"at 26° from the normal to the ab plane": 1.4, "along b": 4.5, "along [10−1]": 16}, "hole_density_of_states_mass_mₑ": 6.6, "effective_density_of_valence_states_at_300_K_per_cm3": 4.2e+20, "distance_to_the_next_valence_band_of_its_spin_eV": 0.0}, "ground_state": {"method": "r²SCAN", "program": "dft", "energy_above_hull_meV_per_atom": 51, "magnetic_order": "antiferromagnetic"}, "notes_on_the_results": {"notes": ["The gap of these bands, 0.58 eV, is well under HSE06's, 2.05, so their edges may be other states than the real ones, or have other shapes.", "The magnetic cell is twice as large as the crystal's primitive cell. That folds the bands, so the next band can be the same one, brought from another wavevector.", "The remaining notes are on the crystal's structure and ground state.", "Without a U, the gap in r²SCAN of a compound with moments on an open d shell can be several times too narrow."]}, "run_times": {"this_property": ["r²SCAN single point with band energies, 7 runs (22 atoms, 144 k-points, spin-polarised): from 19 s (bands at 1 k-point) to 67 s (bands at 320 k-points) on 16 vCPUs, summing to 5.0 min.", "BoltzTraP2, band interpolation and Boltzmann transport (22 atoms, 10 bands, 830 irreducible k-points): 28 s on 4 vCPUs (Intel Xeon).", "Together these used 83 vCPU-minutes."]}}